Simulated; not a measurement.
{"formula": "Nb4MnRu3", "space_group": "P4/mmm", "property": "plasma frequency and Fermi velocity", "method": {"name": "r²SCAN", "program": "The DFT code and BoltzTraP2 26.3.1", "known_error": "In our tests on 28 metals, its plasma frequencies missed the measured ones by 13% in the median and were mostly too high, most of all in the magnets Fe and FeSn, at 1.7 and 2.6 times the measured."}, "notes": ["BoltzTraP2 interpolated the bands from 3844 irreducible k-points. The sums over the Fermi surface are at 300 K, without spin–orbit coupling. The plasma frequency is Drude's, unscreened. All electrons are taken to have one mean free path λ, which isn't calculated. Correlations that make electrons heavier are left out.", "These are the figures of the magnetic order that is given, and can change much with that order.", "The remaining notes are on the crystal's structure and ground state.", "r²SCAN can give a metal moments that are too large, or that the real one lacks, and can choose the wrong order."], "caution": "The crystal's structure or ground state is in some doubt; see the notes after the results.", "values": {"plasma_frequency_eV": 4.58, "rms_fermi_velocity_1e5_m_per_s": 4.16, "resistivity_times_mean_free_path_1e-16_ohm_m2": 11.1, "lowest_plasma_frequency_eV": 2.97, "highest_plasma_frequency_eV": 5.2, "resistivity_times_mean_free_path_along_best_axis_1e-16_ohm_m2": 8.64, "resistivity_times_mean_free_path_along_worst_axis_1e-16_ohm_m2": 25.2}, "structure": {"cell": {"a": 3.067, "c": 13.104}, "sites": [["Nb", "2g", 0, 0, 0.1156], ["Nb", "2g", 0, 0, 0.3714], ["Mn", "1c", 0.5, 0.5, 0], ["Ru", "1d", 0.5, 0.5, 0.5], ["Ru", "2h", 0.5, 0.5, 0.238]], "relaxed_in": "r²SCAN", "starting_structure": "a calculated one from the Alexandria database"}, "ground_state": {"method": "r²SCAN", "program": "dft", "energy_above_hull_meV_per_atom": 105, "magnetic_order": "antiferromagnetic"}, "notes_on_the_results": {"notes": ["The plasma frequency is 5.20 eV in the ab plane and 2.97 along c, with a root mean square of 4.58. On their own k-mesh, these sums have 0.71 states per eV and atom at the Fermi level.", "The resistivity times λ is 8.64 × 10⁻¹⁶ Ω m² in the ab plane and 25.2 along c, with a harmonic mean of 11.1.", "The remaining notes are on the crystal's structure and ground state.", "The ground state leaves out spin–orbit coupling, which is strong on Ru, and can change or remove the moments, and with them the order and any gap."]}, "run_times": {"this_property": ["r²SCAN single point with band energies, 27 runs (16 atoms, 392 k-points, spin-polarised): from 44 s (bands at 108 k-points) to 2.6 min (bands at 320 k-points) on 16 vCPUs, summing to 30 min.", "BoltzTraP2, band interpolation and Boltzmann transport, 5 runs (16 atoms): from 6 s (38 bands, 49 irreducible k-points) to 34 s (42 bands, 1,452 irreducible k-points) on 4 vCPUs (AMD EPYC), summing to 72 s.", "BoltzTraP2, band interpolation and Boltzmann transport (16 atoms, 44 bands, 3,844 irreducible k-points): 95 s on 32 vCPUs (AMD EPYC).", "Together these used 8.8 vCPU-hours."]}}